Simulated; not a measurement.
{"formula": "Y8Si3AsTe4", "space_group": "R-3m", "property": "optical response and colour of a metal", "method": {"name": "r²SCAN+rVV10", "program": "dft", "known_error": "In our tests on 21 metals, its reflectance near 633 nm missed the measured one by 4 percentage points in the median, but by 19 to 28 in copper, TiN and AuAl₂, and in an earlier test by 38 in VN."}, "notes": ["The spectrum is that of independent particles, without local fields or spin–orbit coupling. The free electrons' damping isn't calculated, but taken as 0.1 eV. The transitions between bands are smeared by 0.1 eV, and their lifetimes, which would smooth peaks and dips, are left out.", "A reflectance is a flat surface's at normal incidence, and the colour is that of its mirror reflection in daylight. They and ε are means over polarisations. The film is free-standing and has that mean ε, and the sunlight is AM1.5G. The sphere is far smaller than the wavelength, and a value for a range is a mean over photon energy.", "The lowest plasmon is taken as the first energy at which ε₁ rises through zero with an ε₂ under 2, or under 5 if that zero is sharp. The strongest peak of energy loss can lie far higher."], "values": {"unscreened_plasma_energy_of_free_electrons_eV": 2.72, "least_unscreened_plasma_energy_over_polarisations_eV": 2.48, "polarisation_of_plasmon_and_onset": "across c", "lowest_plasmon_eV": 0.7, "interband_onset_eV": null, "width_of_clear_window_above_plasmon_eV": 0.01, "reflectance_percent": {"450 nm": 33, "550 nm": 35, "633 nm": 39, "650 nm": 39}, "permittivity_at_633_nm": {"ε1": 6.7, "ε2": 11}, "interband_ε2": {"0.5 eV": 0.44, "0.75 eV": 1.1, "1 eV": 3.4, "1.25 eV": 9.3, "1.5 eV": 12, "2 eV": 11, "3 eV": 8.5, "5 eV": 10}, "colour_CIELAB": {"L*": 66, "a*": 2, "b*": 4, "C*": 4}, "sunlight_absorbed_by_an_opaque_piece_percent": 63, "daylight_through_a_10_nm_film_percent": 41, "width_of_hyperbolic_range_eV": 0.0, "absorption_of_a_small_sphere_in_water_um2_per_um3": {"400 to 700 nm": 14, "700 to 1350 nm": 4.5}, "mean_interband_ε2_from_800_to_2500_nm": 5.4}, "structure": {"cell": {"a": 8.427, "c": 21.16}, "sites": [["Y", "6c", 0, 0, 0.2399], ["Y", "18h", 0.1648, 0.8352, 0.0939], ["Si", "9d", 0.5, 0, 0.5], ["As", "3b", 0, 0, 0.5], ["Te", "3a", 0, 0, 0], ["Te", "9e", 0.5, 0, 0]], "relaxed_in": "r²SCAN+rVV10", "starting_structure": "a calculated one from the Alexandria database"}, "ground_state": {"method": "r²SCAN+rVV10", "program": "dft", "energy_above_hull_meV_per_atom": 0, "magnetic_order": "none"}, "notes_on_the_results": {"notes": ["The free electrons' plasma energy is 2.72 eV (2.8 across c and 2.5 along c). The plasmon is given for light polarised across c, where the crystal conducts best. With the transitions between bands, the lowest plasmon lies at 0.70 eV, where that polarisation's ε₁ rises through zero and ε₂, with the free electrons' part, is 3.2. With such a loss a zero counts only if its width is under a fifth of its energy, and this one's width is 0.11 eV, which depends on the assumed damping. By axis, the lowest plasmons are: 0.70 eV across c and 0.65 eV along c.", "Up to 8 eV, the mean ε₂ of the transitions between bands has local peaks of 12 at 1.5 eV and 10 at 5.0 eV. For light polarised across c, the ε₂ of the transitions between bands is already over 1 at 0.3 eV, the lowest energy that is looked at, so no onset is given. But it falls under 1 higher up. Counting only energies below 5 eV, it stays there longest from 0.41 eV, and that stretch ends at 0.71 eV. It stays under 1 from the plasmon up to 0.71 eV, which is a clear window of 0.01 eV, less than the transitions are smeared by.", "Between 0.5 and 5 eV, a small sphere of it in water absorbs with its most prominent peak at 0.64 eV, where its cross-section for each volume is 17 μm² per μm³ and ε is −3.8 + 3.5i for the polarisation that absorbs most. By 5 eV that cross-section has risen further, to 41. The sphere's plasmon needs ε₁ near −3.5 and a small ε₂.", "From 5.38 eV to 5.98 eV, ε₁ is negative for one polarisation and positive for another. But to count as hyperbolic it has to be larger in size than ε₂ in both, and no such range is 0.05 eV wide. Within that stretch it comes nearest at 5.47 eV, where ε is −1.2 + 11i across c and 0.85 + 8.0i along c."]}, "run_times": {"this_property": ["r²SCAN+rVV10 single point with independent-particle optics (16 atoms, 5×5×5 k-mesh, 251 bands, k·p interpolation between the k-points): 53 s on 16 vCPUs (AMD EPYC)."]}}